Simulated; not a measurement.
{"formula": "MgFeGe2", "space_group": "Cmcm", "property": "altermagnetism and spin splitting", "method": {"name": "r²SCAN", "program": "dft", "known_error": "Its classing of a given order agreed with a second analysis for all 137 antiferromagnets in our tests, so it is as sure as the calculated order and structure."}, "notes": ["The remaining notes are on the crystal's structure and ground state.", "r²SCAN puts the magnetic metals Cr, Fe and Co too low in energy beside many of their compounds, so one that has been made can seem unstable, most of all where that element is among its competing phases.", "r²SCAN can give a metal moments that are too large, or that the real one lacks, and can choose the wrong order."], "structure": {"cell": {"a": 3.44, "b": 9.592, "c": 7.56}, "sites": [["Mg", "4c", 0, 0.0563, 0.25], ["Fe", "4c", 0, 0.7789, 0.25], ["Ge", "8f", 0, 0.3534, 0.0399]], "relaxed_in": "r²SCAN", "starting_structure": "a calculated one from the Alexandria database"}, "values": {"is_altermagnet": false, "largest_spin_moment_within_a_sphere_μB": 1.6}, "ground_state": {"method": "r²SCAN", "program": "dft", "energy_above_hull_meV_per_atom": 155, "magnetic_order": "antiferromagnetic"}, "notes_on_the_results": {"notes": ["In the calculated order, spins are parallel out to 4.19 Å, and opposed in all of the Fe–Fe pairs at 5.10 Å and in all at 5.68 Å. The real crystal's pattern can be another.", "It isn't an altermagnet, since a translation takes one spin's atoms to the other's, which makes the two spins' bands the same at every k-point. None of the orders that were searched is one."]}}